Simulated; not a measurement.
{"formula": "NiPtTe2", "space_group": "P3m1", "property": "orbital make-up of the electronic states", "method": {"name": "r²SCAN+rVV10, with Löwdin's projections of the states", "program": "our DFT code", "known_error": "In our tests on 61 crystals, our DFT code and VASP agreed within 0.05 eV on a centre and 1 point on a share nine times in ten, but another choice of orbitals often changes a share by 10 to 60% of itself, and typically moves a centre by 0.1 eV, or by 0.3 for an early metal's d and 0.7 for a metal's p."}, "notes": ["Our DFT code projects the states on free atoms' orbitals, made orthogonal by Löwdin's method, and our own script averages over energy, so counts and shares are approximate.", "A shell's centre is the mean energy of the middle 80% of its filled states, over all its element's atoms, and its marks are the means around their 10% and 90% points. Its count includes its share of the bonds, so a formally empty shell has one too.", "Energies are from the Fermi level, and states are counted down to −12 eV, or −17 for Te 5s and Te 5p. A shell may have gaps between its marks, so its centre is a mean and needn't be a level. Weight in a distant band can pull a mark far out, and the centre too.", "Densities of states are of both spins, and are converged to about 5%, except beside narrow peaks and in dips. Those at the Fermi level are averaged over about 0.1 eV, so beside a steep edge they take in its tail.", "The rest of the states lies in shells that aren't named, such as most elements' outer s, or in no orbital, as between the atoms. Most metals' empty p shells aren't projected on, so their neighbours' counts and shares take in part of that weight.", "These states are calculated without spin–orbit coupling, which would split Pt 5d and Te 5p."], "structure": {"cell": {"a": 3.905, "c": 6.789}, "sites": [["Ni", "1a", 0, 0, 0], ["Pt", "1b", "1/3", "2/3", 0.1982], ["Te", "1a", 0, 0, 0.3915], ["Te", "1c", "2/3", "1/3", 0.8498]], "relaxed_in": "r²SCAN+rVV10", "starting_structure": "a calculated one from the Alexandria database"}, "values": {"filled_shells": {"Ni 3d": {"electrons_per_atom": 8.9, "centre_eV": -2.03, "lower_mark_eV": -4.0, "upper_mark_eV": -0.9}, "Pt 5d": {"electrons_per_atom": 8.9, "centre_eV": -3.62, "lower_mark_eV": -5.4, "upper_mark_eV": -1.2}, "Te 5s": {"electrons_per_atom": 1.9, "centre_eV": -11.85, "lower_mark_eV": -12.9, "upper_mark_eV": -6.6}, "Te 5p": {"electrons_per_atom": 4.1, "centre_eV": -3.74, "lower_mark_eV": -6.1, "upper_mark_eV": -0.7}}, "states_at_the_fermi_level_per_eV_per_atom": 0.6, "mean_states_per_eV_per_atom_in_ranges_from_the_fermi_level": {"−1.5 to 0 eV": 0.94, "−0.3 to 0 eV": 0.81, "0 to 0.3 eV": 0.48, "0 to 1.5 eV": 0.56}, "shares_at_the_fermi_level_percent": {"Te 5p": 47, "Ni 3d": 22, "Pt 5d": 21, "Te 5s": 2, "the rest": 8}, "states_at_the_fermi_level_per_eV_per_atom_of_its_element": {"Ni 3d": 0.54, "Pt 5d": 0.51, "Te 5s": 0.024, "Te 5p": 0.56}}, "ground_state": {"method": "r²SCAN+rVV10", "program": "our DFT code", "energy_above_hull_meV_per_atom": 119, "magnetic_order": "none"}, "notes_on_the_results": {"notes": ["Within 1.5 eV of the Fermi level the density of states, per eV and atom and averaged over about 0.1 eV, is highest (1.79) at −1.30 eV. It stays above half of that from −1.43 to −0.83 eV. Within 1.5 eV of the Fermi level it is lowest (0.38) at +0.45 eV.", "The remaining notes are on the crystal's structure and ground state.", "The crystal's relaxation began in space group Cm with 4 atoms in the primitive cell, and ended within 0.03 Å of the higher symmetry of space group P3m1."]}, "run_times": {"this_property": ["Our DFT code, r²SCAN+rVV10 single point with density of states (4 atoms, 726 k-points, 3,610-point k-mesh for the density of states): 78 s on 16 vCPUs (Intel Xeon)."]}}